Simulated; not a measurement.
{"formula": "TlPbSbCl6", "space_group": "P-31c", "property": "refractive index and optical absorption", "method": {"name": "r²SCAN+rVV10 by independent particles, moved to HSE06's gap, without excitons, local fields, phonons or spin–orbit coupling", "program": "dft", "known_error": "In our tests on 54 crystals with direct gaps over 1.2 eV, it missed the refractive index measured below the gap by 3% on average, while Abbe numbers were about a quarter too high, and absorption near the edge was often only half the measured."}, "notes": ["If p, d or f levels of Tl, Pb and Sb form a band edge, spin–orbit coupling mixes them, which can shrink the spread between polarisations.", "The onsets share the error of HSE06's gap. In our tests on ten halides of Tl or Pb, HSE06 without spin–orbit coupling missed the measured gap by 0.3 eV on average, either way.", "In our tests on five halides of Tl or Pb, HSE06's gap with the coupling was 0.4 to 1.0 eV narrower than the measured one.", "The remaining notes are on the crystal's structure and ground state.", "Without spin–orbit coupling, the gap in r²SCAN+rVV10 of a halide of Tl or Pb is typically about 10% too narrow.", "With spin–orbit coupling a gap in r²SCAN+rVV10 is usually too narrow, so it needn't be nearer the real one than the gap without."], "caution": "Some of these results are doubtful; see the notes after them.", "values": {"refractive_index_at_long_wavelengths": 2.04, "electronic_permittivity": 4.17, "refractive_index_at_589_nm": 2.14, "refractive_index_at_589_nm_by_polarisation": {"across c": 2.15, "along c": 2.12}, "birefringence_at_long_wavelengths": 0.028, "birefringence_at_589_nm": 0.027, "abbe_number": 14, "onset_of_direct_absorption_at_1_per_μm_eV": 3.35, "onset_above_band_gap_eV": 0.1, "onset_of_direct_absorption_at_10_per_μm_eV": 3.87, "direct_absorption_at_589_nm_per_μm": 0, "efficiency_of_an_ideal_solar_cell_0.5_μm_thick_by_direct_absorption_percent": 2.0}, "structure": {"cell": {"a": 7.251, "c": 12.913}, "sites": [["Tl", "2b", 0, 0, 0], ["Pb", "2c", "1/3", "2/3", 0.25], ["Sb", "2d", "2/3", "1/3", 0.25], ["Cl", "12i", 0.0241, 0.38, 0.6295]], "relaxed_in": "r²SCAN+rVV10", "starting_structure": "a calculated one from the Alexandria database"}, "ground_state": {"method": "r²SCAN+rVV10", "program": "dft", "energy_above_hull_meV_per_atom": 76, "magnetic_order": "none"}, "notes_on_the_results": {"notes": ["Every transition is moved up by 0.48 eV, which makes the least direct gap 3.25 eV, as in HSE06. That is also its band gap.", "The transition across r²SCAN+rVV10's least direct gap, at Γ, is allowed: its Kane energy 2|p|²/m is 1.21 eV, as a mean over polarisations (0.00 across c and 3.6 along c).", "Some polarisation reaches 1 per μm at 3.26 eV, and at 3.56 eV all of them do, a spread of 0.30 eV. By axis, it is first reached at 3.56 eV across c and 3.26 eV along c.", "Up to 10 eV, the mean ε₂, smoothed by 0.1 eV, has peaks of 3.8 at 4.6 eV and 8.3 at 6.2 eV.", "Spin–orbit coupling, which is left out, narrows the least direct gap by 0.27 eV, and may move the onsets by as much."]}, "run_times": {"this_property": ["HSE06 single point with band energies (18 atoms, 32 k-points, bands at 1 k-point): 36 s on 32 vCPUs (Intel Xeon).", "r²SCAN+rVV10 single point with independent-particle optics (18 atoms, 48 k-points, 186 bands, k·p interpolation between the k-points): 2.2 min on 4 vCPUs (Intel Xeon).", "r²SCAN+rVV10 single point with independent-particle optics (18 atoms, 48 k-points, 1 k-point for the optics, 42 empty bands): 60 s on 4 vCPUs (Intel Xeon).", "Together these used 32 vCPU-minutes."]}}